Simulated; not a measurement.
{"material": "amorphous SiO₂/largely crystalline HfO₂ with an oxide layer of 75% Li and 25% Na", "family": "dipole layers between amorphous silica and largely crystalline hafnia", "design": {"dopant": "Li", "codopant": "Na", "share": 25}, "added_cations_1e14_per_cm2": {"Li": 5.44, "Na": 1.81}, "method": "Learned potentials made this structure. NEP89 quenched the two films, and PET-MAD relaxed them, and then, with every mass set to 25 u, melted the middle of the stack at 5000 K, held it at 3200 K for 4.5 ps, cooled it to 1400 K in 9 ps and then to 100 K, and relaxed it. r²SCAN at 500 eV (PAW, Γ point, dipole correction) then relaxed it for up to 12 steps, towards 0.12 eV/Å. Atoms tagged 0 stayed where the potentials put them, and those tagged 2 moved as one body. The undoped stacks' and crystalline oxides' values were calculated beforehand in the DFT code, with the same PAW files. A threshold shift is the vacuum step of a blank, which is the same stack with a layer of HfO₂, less this stack's.", "check_against_measurements": "This method missed its check: for six elements, differences between mean shifts were 0.32 V off, where 0.25 was allowed and predicting no change gives 0.44. That supports a large change's direction, and not its size. The other quantities are unchecked. No measured shift was compared for Li. No measured shift was compared for Na.", "limits": "There is no silicon channel, gate metal or fixed charge, and the layer was put at the interface by hand. The potentials have no explicit long-range electrostatics. PET-MAD's energies favour large dipoles more than r²SCAN's do, so it probably exaggerates differences between layers. The slab's free faces can set its gap. The melt's height is fixed by an assumed volume for each oxide, which the added thickness mostly repeats.", "note": "This is one small glass. Its step scatters from glass to glass by 0.6 to 1.2 V, depending on the layer, so only the mean of many is a prediction. A state's shares are as the DFT code divides it among the atoms, and another division would give other shares.", "zero_of_the_shifts": "The blank only adds HfO₂ to HfO₂, which should shift nothing, yet its vacuum step lies 0.26 ± 0.05 V from that of the stack with no layer, for an unknown cause. So the zero of these shifts is unsure by about that much, and those from the blank were mostly more negative than the measured ones.", "threshold_shift_of_all_cells_V": {"mean": -1.028, "standard_error": 0.078, "cells": 127, "mean_from_the_stack_with_no_layer": -0.762}, "r2SCAN": {"vacuum_step_hafnia_less_silica_eV": -0.84, "slab_gap_eV": 3.771, "highest_filled_state_shares": {"O": 0.93, "Si": 0.05, "Hf": 0.01, "Na": 0.01, "Li": 0.01}, "lowest_empty_state_shares": {"O": 0.43, "Si": 0.0, "Hf": 0.56, "Na": 0.0, "Li": 0.0}, "threshold_shift_V": -1.021, "largest_force_left_eV_per_angstrom": 0.114, "dopants": {"Li": {"effective_coordination_number": 3.06, "oxygen_bond_angstrom": 1.967, "share_of_its_oxygens_on_Si": 0.72, "share_of_its_oxygens_on_Hf": 0.67}, "Na": {"effective_coordination_number": 3.42, "oxygen_bond_angstrom": 2.36, "share_of_its_oxygens_on_Si": 0.57, "share_of_its_oxygens_on_Hf": 0.71}}, "Si_O_Si_bridges": 41, "oxygens_on_one_Si": 14, "O_O_bonds": 0}, "structure_from_the_learned_potentials": {"cell_angstrom": [10.5, 10.5, 28.0], "elements": "O O O O Si O Si O O O O O Si O O Si Si Si O Si Si O O O Si O Si O O Si O O O Si O O O O O Si Si O O Si O O O O O Si Si O O O O O O Si Si O Si O O O Si Si O O Si O O Si O Hf Hf O O O O O O O O O O O O Hf O O Hf Hf O O O Hf Hf O O Hf O Hf Hf O Hf Hf Hf Hf O O Hf O Hf O O O O O O O O O O Hf O O O O Hf Hf Hf Hf O O O O Hf O Hf O O Hf O O Na Li Li O O Li O O Na Li Li Li", "tags": "010011110010000101000110111100010010000011101100100010111111000110101101212112222211122112221222111211121121112222121111211121222112122222212111111111111111", "positions_angstrom": [[7.958, 3.794, 7.795], [6.229, 8.432, 10.067], [5.118, 6.359, 5.495], [9.864, 5.05, 6.244], [2.886, 9.698, 9.735], [0.829, 2.849, 9.964], [3.345, 5.277, 12.336], [5.955, 0.72, 11.928], [9.252, 0.925, 7.946], [0.346, 1.408, 5.813], [4.502, 4.536, 11.444], [6.62, 9.999, 7.809], [1.799, 3.466, 8.757], [5.679, 4.941, 7.584], [5.818, 0.955, 5.636], [0.066, 9.57, 15.318], [1.825, 1.175, 6.491], [7.127, 7.641, 11.15], [1.164, 7.209, 6.702], [4.845, 2.131, 6.187], [5.746, 4.946, 5.951], [6.377, 3.896, 9.88], [6.801, 3.979, 12.619], [1.703, 10.051, 6.496], [0.975, 1.343, 10.557], [6.314, 6.285, 11.501], [8.124, 6.142, 15.327], [9.337, 6.394, 16.416], [5.318, 7.782, 7.825], [0.31, 5.913, 7.276], [3.46, 8.271, 6.15], [2.459, 4.227, 13.136], [8.858, 8.914, 8.975], [5.643, 9.071, 8.758], [2.729, 8.762, 11.052], [2.117, 8.838, 8.575], [7.311, 4.863, 5.486], [4.976, 3.59, 5.435], [1.847, 2.175, 7.779], [2.095, 8.552, 6.977], [9.572, 7.558, 9.538], [7.412, 8.886, 12.183], [7.914, 0.401, 10.259], [9.296, 1.217, 6.317], [0.958, 5.224, 15.194], [3.272, 3.672, 9.267], [4.357, 10.012, 9.076], [9.771, 6.56, 8.301], [8.502, 6.996, 10.593], [6.4, 3.652, 8.268], [5.002, 7.804, 6.225], [8.697, 2.614, 5.741], [0.491, 7.646, 10.287], [8.28, 0.032, 5.767], [0.027, 0.182, 9.958], [8.637, 0.574, 12.736], [2.642, 6.155, 11.095], [9.086, 10.498, 9.251], [7.36, 0.078, 11.785], [1.149, 7.344, 12.796], [6.719, 10.214, 6.172], [3.318, 1.574, 5.913], [5.481, 2.404, 7.697], [0.687, 1.324, 12.132], [9.998, 1.258, 13.238], [8.514, 4.124, 6.298], [2.469, 0.728, 10.171], [6.064, 8.851, 5.547], [6.131, 4.632, 11.357], [0.193, 0.504, 14.528], [1.253, 4.799, 8.008], [1.715, 7.494, 11.318], [6.29, 2.41, 20.742], [9.117, 9.294, 18.425], [7.755, 2.408, 22.134], [9.785, 2.776, 13.772], [10.259, 4.248, 18.968], [1.037, 5.91, 20.745], [1.038, 9.415, 20.741], [1.04, 2.414, 20.751], [9.013, 9.424, 20.544], [3.801, 7.664, 22.5], [5.006, 4.123, 15.29], [1.332, 8.545, 15.272], [2.614, 4.129, 18.14], [6.607, 4.156, 22.564], [3.764, 9.425, 20.545], [9.031, 2.653, 18.408], [10.299, 2.486, 16.915], [3.8, 4.162, 22.511], [5.177, 7.659, 21.035], [7.76, 5.907, 22.133], [7.878, 4.412, 18.175], [1.362, 7.663, 22.554], [9.016, 2.411, 20.552], [5.171, 0.661, 21.034], [3.167, 4.766, 15.086], [7.42, 2.103, 17.277], [7.776, 7.454, 18.534], [10.421, 0.663, 21.036], [9.437, 8.655, 14.612], [6.241, 7.806, 17.325], [3.72, 9.685, 18.463], [6.613, 7.658, 22.56], [6.245, 3.877, 16.94], [0.197, 6.969, 14.467], [7.76, 9.412, 22.13], [3.546, 2.442, 18.375], [2.448, 0.677, 18.156], [9.826, 0.7, 18.962], [2.51, 5.91, 22.13], [6.287, 9.41, 20.745], [2.508, 2.412, 22.139], [9.047, 4.162, 22.508], [5.054, 3.978, 18.855], [1.356, 0.66, 22.563], [5.709, 5.855, 17.365], [3.241, 6.253, 16.506], [8.921, 6.103, 13.901], [4.641, 7.723, 18.833], [9.047, 0.66, 22.509], [10.314, 7.683, 18.913], [4.856, 2.195, 16.894], [9.2, 5.942, 18.43], [6.604, 0.661, 22.56], [4.783, 9.339, 16.784], [3.798, 0.663, 22.507], [1.359, 4.164, 22.565], [10.425, 7.663, 21.032], [6.157, 0.58, 16.689], [3.894, 5.694, 18.298], [10.424, 4.16, 21.039], [7.51, 4.652, 15.439], [9.014, 5.913, 20.548], [9.052, 7.664, 22.501], [3.767, 5.908, 20.548], [2.509, 9.415, 22.129], [3.765, 2.415, 20.553], [5.172, 4.157, 21.039], [6.57, 0.308, 14.91], [6.288, 5.906, 20.748], [0.524, 3.283, 15.307], [4.998, 0.569, 18.921], [7.345, 9.66, 17.539], [5.722, 2.076, 13.611], [0.665, 0.859, 17.566], [4.132, 2.078, 9.859], [10.244, 9.862, 16.862], [6.989, 7.318, 15.468], [5.928, 5.154, 14.045], [2.372, 2.914, 15.513], [3.973, 6.136, 13.579], [3.528, 8.072, 14.917], [8.392, 4.124, 13.518], [3.834, 5.301, 9.678], [7.601, 9.205, 14.298]]}, "structure_after_r2SCAN": {"cell_angstrom": [10.5, 10.5, 28.0], "elements": "O O O O Si O Si O O O O O Si O O Si Si Si O Si Si O O O Si O Si O O Si O O O Si O O O O O Si Si O O Si O O O O O Si Si O O O O O O Si Si O Si O O O Si Si O O Si O O Si O Hf Hf O O O O O O O O O O O O Hf O O Hf Hf O O O Hf Hf O O Hf O Hf Hf O Hf Hf Hf Hf O O Hf O Hf O O O O O O O O O O Hf O O O O Hf Hf Hf Hf O O O O Hf O Hf O O Hf O O Na Li Li O O Li O O Na Li Li Li", "tags": "010011110010000101000110111100010010000011101100100010111111000110101101212112222211122112221222111211121121112222121111211121222112122222212111111111111111", "positions_angstrom": [[7.958, 3.794, 7.795], [6.232, 8.448, 10.07], [5.118, 6.359, 5.495], [9.864, 5.05, 6.244], [2.881, 9.713, 9.737], [0.818, 2.849, 9.954], [3.342, 5.336, 12.393], [5.942, 0.753, 11.921], [9.252, 0.925, 7.946], [0.346, 1.408, 5.813], [4.493, 4.584, 11.49], [6.62, 9.999, 7.809], [1.799, 3.466, 8.757], [5.679, 4.941, 7.584], [5.818, 0.955, 5.636], [-0.011, 9.661, 15.368], [1.825, 1.175, 6.491], [7.129, 7.676, 11.166], [1.164, 7.209, 6.702], [4.845, 2.131, 6.187], [5.746, 4.946, 5.951], [6.358, 3.923, 9.888], [6.793, 4.019, 12.639], [1.703, 10.051, 6.496], [0.96, 1.351, 10.568], [6.306, 6.322, 11.506], [8.068, 6.25, 15.404], [9.287, 6.47, 16.49], [5.318, 7.782, 7.825], [0.31, 5.913, 7.276], [3.46, 8.271, 6.15], [2.439, 4.293, 13.179], [8.858, 8.914, 8.975], [5.643, 9.071, 8.758], [2.704, 8.794, 11.06], [2.117, 8.838, 8.575], [7.311, 4.863, 5.486], [4.976, 3.59, 5.435], [1.847, 2.175, 7.779], [2.095, 8.552, 6.977], [9.57, 7.558, 9.543], [7.415, 8.931, 12.185], [7.918, 0.421, 10.262], [9.296, 1.217, 6.317], [0.896, 5.314, 15.217], [3.264, 3.675, 9.291], [4.357, 10.012, 9.076], [9.771, 6.56, 8.301], [8.501, 7.015, 10.609], [6.4, 3.652, 8.268], [5.002, 7.804, 6.225], [8.697, 2.614, 5.741], [0.492, 7.641, 10.285], [8.28, 0.032, 5.767], [0.027, 0.182, 9.963], [8.603, 0.655, 12.753], [2.638, 6.198, 11.144], [9.085, 10.501, 9.256], [7.355, 0.12, 11.788], [1.1, 7.408, 12.816], [6.719, 10.214, 6.172], [3.318, 1.574, 5.913], [5.481, 2.404, 7.697], [0.657, 1.352, 12.143], [9.966, 1.338, 13.257], [8.514, 4.124, 6.298], [2.462, 0.743, 10.185], [6.064, 8.851, 5.547], [6.125, 4.67, 11.373], [0.13, 0.596, 14.573], [1.253, 4.799, 8.008], [1.695, 7.528, 11.345], [6.194, 2.507, 20.836], [9.06, 9.39, 18.509], [7.659, 2.505, 22.228], [9.767, 2.867, 13.774], [10.184, 4.341, 19.058], [0.941, 6.007, 20.839], [0.941, 9.512, 20.836], [0.944, 2.51, 20.846], [8.917, 9.52, 20.638], [3.705, 7.761, 22.595], [4.941, 4.208, 15.377], [1.262, 8.641, 15.301], [2.568, 4.217, 18.224], [6.511, 4.253, 22.658], [3.668, 9.522, 20.639], [8.973, 2.745, 18.486], [10.224, 2.599, 16.97], [3.703, 4.259, 22.605], [5.081, 7.756, 21.129], [7.664, 6.004, 22.227], [7.819, 4.51, 18.243], [1.266, 7.76, 22.648], [8.919, 2.508, 20.646], [5.075, 0.758, 21.128], [3.12, 4.856, 15.146], [7.368, 2.198, 17.358], [7.721, 7.545, 18.608], [10.325, 0.76, 21.13], [9.366, 8.748, 14.658], [6.179, 7.899, 17.422], [3.655, 9.786, 18.56], [6.516, 7.755, 22.654], [6.186, 3.972, 17.025], [0.144, 7.066, 14.502], [7.664, 9.509, 22.225], [3.495, 2.532, 18.466], [2.396, 0.773, 18.218], [9.769, 0.797, 19.039], [2.413, 6.007, 22.225], [6.191, 9.507, 20.839], [2.412, 2.509, 22.233], [8.951, 4.259, 22.602], [4.987, 4.075, 18.941], [1.259, 0.757, 22.657], [5.64, 5.949, 17.452], [3.181, 6.341, 16.575], [8.849, 6.221, 13.965], [4.578, 7.82, 18.931], [8.95, 0.757, 22.603], [10.252, 7.778, 19.001], [4.809, 2.284, 16.988], [9.137, 6.032, 18.512], [6.508, 0.758, 22.654], [4.73, 9.442, 16.886], [3.701, 0.76, 22.601], [1.263, 4.261, 22.66], [10.328, 7.76, 21.126], [6.107, 0.669, 16.775], [3.826, 5.794, 18.38], [10.327, 4.257, 21.134], [7.436, 4.765, 15.498], [8.918, 6.01, 20.642], [8.955, 7.761, 22.595], [3.671, 6.005, 20.642], [2.412, 9.512, 22.223], [3.668, 2.512, 20.647], [5.076, 4.254, 21.133], [6.528, 0.374, 14.996], [6.192, 6.003, 20.843], [0.459, 3.375, 15.356], [4.927, 0.669, 19.017], [7.285, 9.762, 17.65], [5.753, 2.094, 13.644], [0.598, 0.954, 17.635], [4.124, 2.141, 10.037], [10.171, 9.942, 16.918], [6.948, 7.437, 15.577], [5.902, 5.155, 14.106], [2.296, 3.019, 15.579], [3.967, 6.208, 13.626], [3.506, 8.188, 15.02], [8.387, 4.248, 13.539], [3.796, 5.298, 9.759], [7.525, 9.275, 14.378]]}, "run_times": ["melt and quench of 2 cells with the learned potential PET-MAD, 64 runs (156 atoms): 2,222 to 4,991 s each on 4 vCPUs (AMD EPYC, Intel Xeon).", "r²SCAN relaxation, 127 runs (156 atoms): 95 to 758 s each on 16 vCPUs (AMD EPYC, Intel Xeon).", "HSE06 single point, 4 runs (156 atoms): 324 to 595 s each on 16 vCPUs (AMD EPYC, Intel Xeon)."]}